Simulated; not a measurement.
{"formula": "Rb2MnF6", "space_group": "Fm-3m", "property": "relaxed structure and formation energy", "method": {"name": "r²SCAN+U (U = 1.7 eV on Mn)", "program": "dft", "known_error": "On oxides and halides with a U in our tests, it missed measured formation enthalpies by 0.03 eV per atom and volumes by 1% on average. Its competing phases and elements may have used one too. Put on one zero, their energies agreed within 0.13 meV per atom in nine of ten, but about one magnetic run in fifty ended in another state."}, "notes": ["A learned potential took the relaxation's first steps, and DFT finished it. No distortion of lower symmetry was looked for, except any that an order of spins or orbitals brings, so the crystal may be unstable against one.", "The hull is built from a list of measured and predicted phases of these elements, in the same method. Most of those were relaxed by a learned potential and then loosely by DFT, which in a few left the potential's cell as it was.", "The energies of the metals with a U, and of O₂, F₂ and Cl₂, each have a shift that is fitted to measured formation enthalpies.", "In our tests on fluorides of Cr and Co, the method favoured the metal's higher valence by about 0.2 eV per metal atom, which bears on the energy above the hull.", "The formation energy is relative to bcc Rb, Mn's fitted energy and F₂'s fitted energy.", "In our tests on five chlorides and bromides, the gap in r²SCAN with a U was up to 1.5 eV too narrow. We have tested no fluoride, whose gap may be several eV too narrow.", "r²SCAN+U can choose the wrong magnetic order, or give one to a crystal that really has none."], "caution": "Some of these results are doubtful; see the notes after them.", "values": {"formation_energy_eV_per_atom": -2.939, "energy_above_hull_meV_per_atom": 0, "band_gap_eV": 4.11, "gap_is_direct": true, "least_direct_gap_eV": 4.11, "density_g_per_cm3": 3.71, "volume_Å3_per_atom": 16.89, "magnetic_order": "ferromagnetic", "kind_of_order_is_decided_in_this_method": false, "net_moment_μB_per_formula_unit": 3.0, "dimensions_of_bonding": 3, "is_polar": false, "nearest_neighbours_Å": {"Mn–F": 1.81, "Rb–F": 3.01}, "neighbours": {"Rb": "12 F at 3.01 Å [distorted RbF₁₂ cuboctahedron]", "Mn": "6 F at 1.81 Å [MnF₆ octahedron]", "F": "1 Mn at 1.81 Å and 4 Rb at 3.01 Å"}, "shortest_distances_of_other_pairs_Å": {"Rb–Mn": 3.67}, "lowest_mixture_of_other_formulas": [{"formula": "Rb3MnF7", "space_group": "P4/mbm", "share_of_atoms": 0.611, "formation_energy_eV_per_atom": -2.93, "structure_is_from": "the Materials Project"}, {"formula": "RbMnF5", "space_group": "Pmc2_1", "share_of_atoms": 0.389, "formation_energy_eV_per_atom": -2.796, "structure_is_by_analogy": true}], "energy_above_that_mixture_meV_per_atom": -61}, "measured": ["Measured at an unlisted temperature: a = 8.430 Å (Bode and Wendt, Zeitschrift für anorganische und allgemeine Chemie 269, 165, 1952; COD 1534284). The relaxed volume is 1.5% larger. In the measured cell, the relaxed fractional coordinates put every atom within 0.08 Å of its measured place. One Mn atom's 6 nearest F in the measured crystal lie at a mean of 1.73 Å, and in the relaxed one the same atoms lie at a mean of 1.81 Å. Either the calculation or the measurement may be at fault, since published coordinates are often much less sure than the cell.", "Measured: density 3.7 g/cm³ (cubic, K2PtCl6 type, flotation).", "Measured: volume 16.64 Å³/atom (diffraction)."], "structure": {"cell": {"a": 8.472}, "sites": [["Rb", "8c", 0.25, 0.25, 0.25], ["Mn", "4a", 0, 0, 0], ["F", "24e", 0.214, 0, 0]], "relaxed_in": "r²SCAN+U (U = 1.7 eV on Mn)", "before_relaxation": {"source": "a measured one from the Crystallography Open Database", "space_group": "Fm-3m", "cell": {"a": 8.43}, "sites": [["Rb", "8c", 0.25, 0.25, 0.25], ["Mn", "4a", 0, 0, 0], ["F", "24e", 0.205, 0, 0]]}}, "notes_on_the_results": {"notes": ["Another state ties with parallel spins, which are shown by convention.", "The lowest orders that were compared lie within 1 meV per magnetic atom of each other, so in this method the crystal would order only below about 10 K, if at all, unless other pairs of spins couple more strongly.", "Another structure of this formula, a measured one (COD 1534283) in space group P6_3mc, is level with the crystal, and its volume is about 4% smaller.", "The relaxed crystal is itself among the listed phases, one from the Materials Project, and the Materials Project or the COD lists a sample in its space group.", "The magnetic order is undecided, since the lowest states are too close to rank with confidence.", "The gap depends on the order: in r²SCAN+U and on the same k-points, another state, with opposed spins and no net moment, has a gap that is 0.06 eV wider.", "Occupations of the d shells' natural orbitals, out of 1 for each spin, with U = 1.7 eV on Mn: Mn, majority 0.99 × 3, 0.41 × 2 and minority 0.30 × 2, 0.13 × 3.", "The band gap is direct, at X. Both edges of the gap belong to the majority spin."]}, "run_times": {"relaxation_and_ground_state": ["r²SCAN+U single point, 6 runs (spin-polarised): from 6 s (9 atoms, 4×4×4 k-mesh, light settings) to 10 s (18 atoms, 32 k-points, light settings) on 4 vCPUs (AMD EPYC), summing to 45 s.", "r²SCAN+U single point (18 atoms, 216 k-points, spin-polarised): 10 s on 16 vCPUs (AMD EPYC).", "r²SCAN+U relaxation (9 atoms, 4×4×4 k-mesh, spin-polarised, 7 steps): 11 s on 4 vCPUs (AMD EPYC).", "r²SCAN+U single point (9 atoms, 4×4×4 k-mesh, light settings): 4 s on 4 vCPUs (AMD EPYC).", "r²SCAN+U single point with band energies, 3 runs (9 atoms, 432 k-points, spin-polarised): from 8 s (bands at 11 k-points) to 11 s (bands at 32 k-points) on 4 vCPUs (AMD EPYC), summing to 29 s.", "Together these used 8.6 vCPU-minutes."]}}